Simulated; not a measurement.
{"formula": "K2Ge(IO3)6", "space_group": "R-3", "property": "point defect", "of": {"defect": "Ge vacancy"}, "method": {"name": "r²SCAN supercell at one k-point, searched from several starting structures in PBEsol, corrected for its size, and set against HSE06's band edges", "program": "VASP 6.6.1, with our DFT code for the band edges and the permittivity, and pydefect 0.10.1 for the correction"}, "notes": ["Charges from +2 to −4 were calculated, in a supercell of 54 atoms whose images lie 10.0 Å apart. There, at one mean-value k-point, away from Γ, VASP relaxed 38 defect structures with PBEsol, and then, with r²SCAN, the best at each charge that the defect held. A relaxation stops, often at its first step in the second functional, once it is predicted to gain under 4 meV more in the first or 8 meV in the second, and that gain is counted. One that runs out of steps may have up to 50 meV left. The size correction (after Kumagai and Oba) uses a static permittivity of 11.4 to 13.1 by axis.", "The band edges are HSE06's, by our DFT code, 4.5 eV apart. Aligned by the mean electrostatic potential, HSE06's valence-band top lies 0.61 eV below r²SCAN's, and its conduction-band bottom 0.28 eV above r²SCAN's, whose gap is 3.64 eV with the supercell's settings. These values leave out spin–orbit coupling, which narrows the ground state's gap by 0.05 eV. Unless it is said below, a deep level stays put while those edges move, so its depth changes by that edge's shift.", "Each charge's spin was chosen at a k-point that splits degenerate levels, and in PBEsol unless another came close there, so a higher one may be the true one. Only the nearest neighbours are listed, so longer bonds may be left out.", "The remaining notes are on the crystal's structure and ground state.", "The gap in r²SCAN is typically 20 to 30% too narrow, by our tests."], "caution": "Some of these results are doubtful; see the notes after them.", "structure": {"cell": {"a": 11.167, "c": 11.394}, "sites": [["K", "6c", 0, 0, 0.3244], ["Ge", "3a", 0, 0, 0], ["I", "18f", 0.0208, 0.4104, 0.7742], ["O", "18f", 0.0532, 0.5716, 0.3611], ["O", "18f", 0.0641, 0.5362, 0.1205], ["O", "18f", 0.0794, 0.1556, 0.1013]], "relaxed_in": "r²SCAN", "starting_structure": "a measured one from the Crystallography Open Database"}, "values": {"stable_charges": null, "transition_levels": null, "formation_energy_with_fermi_level_at_valence_band_top_eV": null, "formation_energy_with_fermi_level_in_mid_gap_eV": null}, "ground_state": {"method": "r²SCAN", "program": "our DFT code", "energy_above_hull_meV_per_atom": 0, "magnetic_order": "none"}, "notes_on_the_results": {"notes": ["The defect's levels aren't settled, since at a charge of +2 the whole cell rearranged. Started from the same rearrangement, the perfect supercell gains nothing that matters in PBEsol, so the rearrangement is the defect's own, and reaches too far for this cell.", "The study goes on without counting those runs of the defect, so none of the numbers below is settled. As the Fermi level rises through the gap, the defect's charge goes from +2 to +1, then 0, then −3, then −4. (+2/+1) lies 0.43 eV above the valence-band top and 4.10 eV below the conduction-band bottom. (+1/0) lies 1.45 eV above the valence-band top and 3.08 eV below the conduction-band bottom. (0/−3) lies 1.79 eV above the valence-band top and 2.74 eV below the conduction-band bottom. It takes more than one electron at once (negative U), and there the charge −1 lies 0.13 eV higher and −2 lies 0.06 eV higher. (−3/−4) lies 2.14 eV above the valence-band top and 2.39 eV below the conduction-band bottom: its hole traps itself on a pair of O that were 2.66 Å apart. That comes from the closed shell's own orbital, counted from the band edge, which avoids the self-interaction that spreads such a carrier. This level moves with that edge, so HSE06's shift is no part of its depth.", "At a charge of −4, its 6 nearest O (at first 1.90 Å away) move about 0.3 Å outwards. At a charge of 0, with two unpaired electrons and 94% of the atoms' spin on two O, one O atom nearby moves 1.1 Å towards the site, and then has 1 O at 1.23 Å, while 2 other O atoms move 0.6 to 0.7 Å. At a charge of +1, with one unpaired electron and 90% of the atoms' spin on three O, one O atom nearby moves 1.7 Å, into the empty site, and then has 2 O at 1.36 Å, while 2 other O atoms move 0.9 to 1.5 Å. At a charge of +2, one O atom nearby moves 2.6 Å, into the empty site, and then has 2 O at 1.32 Å. At a charge of −3 the defect has the trapped hole. It is shared by two O, which close from 2.66 to 2.29 Å and hold 58% and 35% of its orbital. Another bond of 2.62 Å, between one I and one O, shortens by 0.28 Å.", "Formation energy, not settled: 2.32 eV with the Fermi level in mid-gap (1.98 eV at the valence-band top and −6.74 eV at the conduction-band bottom), with a chemical potential, counted from the element at 0 K, of −5.45 eV for Ge, in equilibrium with solid GeO₂ from the Materials Project and solid KIO₃ from the Materials Project. By these energies the crystal can't form from I₂ and O₂ at 1000 K and 1 bar (−1.06 eV for I and −1.10 eV for O), so the growth that needs the least of those gases is taken, whether or not it is the best. Where the energy is below zero, the defect would form until it had moved the Fermi level.", "At a charge of −3 the defect can capture an electron from the conduction-band bottom, which frees 2.39 eV. Its luminescence isn't settled, since its levels aren't, so these numbers are only for information. The atoms then move, by 4.8 amu^½ Å in mass-weighted distance, and give 1.67 eV to phonons, so the emission peaks at 0.73 eV. Of that relaxation, 0.43 eV is the correction for the cell's size, mostly for the ions' polarisation beyond it. The motion and its forces are only those within the cell. By the forces that set off that motion, the phonons' mean energy is 48 meV, and so the Huang–Rhys factor is 34. That makes the band 0.67 eV wide at half its height in the cold, and 0.78 eV at 300 K. The two states' parabolas cross 0.08 eV up, which is the classical barrier to capture without light. Any error in HSE06's gap passes into these energies.", "At a charge of +2, 0 and −4 at least one starting structure didn't settle, or rearranged the whole cell, and is left out. At a charge of −2 or above, the vacancy's holes can bond the anions around it in many ways. So further starting structures brought those anions together, or moved one towards the empty site. The most promising new structures, if any, were also relaxed in r²SCAN, and count where it finds them clearly lower. A still lower one isn't ruled out.", "These further numbers aren't settled. Another state at a charge of +2 isn't counted, since the whole cell rearranged. If it is counted, then by r²SCAN's own states, at +2, +1, 0, −1, −2, −3 and −4, without the trapped one, (+2/+1) lies 1.35 eV above the valence-band top."], "on_the_method": {"known_error": "This sort of defect wasn't checked systematically, but donors' levels deeper than 0.1 eV were 0.4 eV from measured ones on average, and anion vacancies' 0.6 eV; formation energies were 0.5 eV off for Schottky and Frenkel pairs, nearly all in halides, and a like calculation of neutral oxygen vacancies was 0.8 eV off."}}, "run_times": {"this_property": ["Our DFT code, HSE06 single point with band energies (27 atoms, 3×3×3 k-mesh, bands at 2 k-points): 2.0 min on 16 vCPUs (Intel Xeon).", "Our DFT code, r²SCAN single point with band energies (27 atoms, 54 k-points, bands at 4 k-points): 11 s on 16 vCPUs (Intel Xeon).", "Our DFT code, r²SCAN DFPT Γ-point phonons, permittivity and Born charges with their ground state (27 atoms, 3×3×3 k-mesh, further k-points of its own for the field's response): 81 s on 16 vCPUs (Intel Xeon).", "pydefect, finite-size charge corrections, 42 runs: 2 to 3 s each on 4 vCPUs, summing to 96 s.", "Its runs, timed or not, include those on the perfect crystal, and any on an element, but not those behind its hull of competing phases."]}}